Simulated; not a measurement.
{"molecule": "Mg(SMe)2", "what": "The cross section and rate for the ionisation of bis(methanethiolato)magnesium by electrons, with its polarisability, in the gas", "formula": "C2H6MgS2", "ligands": {"SMe": "methanethiolato"}, "about": "Each species is calculated as one molecule in vacuum, in its lowest form found. Molecules are chosen to fill series, and some have never been made.", "series": ["The ions of M(SMe)2, in the gas", "The ions of Mg(SMe)X, in the gas", "The ions of MgX2, in the gas", "The ions of MgCp₂₋ₙ(SMe)ₙ, in the gas", "The ions of MgCl₂₋ₙ(SMe)ₙ, in the gas"], "method": {"structure": "The lowest form found of the neutral, a singlet, from starts that the learned potential OrbMol-v2 proposed. It was relaxed in ωB97X-D3(BJ), in PySCF.", "cross_section": "The binary-encounter-Bethe (BEB) model of Kim and Rudd (Phys. Rev. A 50, 3954), a formula with no fitted constant, on the binding and kinetic energies of Hartree–Fock orbitals from PySCF 2.15.1. Those are in def2-TZVP. The level with the largest share (96%) of the orbital that ωB97X-D3(BJ)'s ion lacks is moved to ωB97M-V's vertical ionisation energy, as is any that lies above that, and the others keep Hartree–Fock's energies, which are often too deep. The rates depend strongly on those levels, so they're rougher than the peak. It's the total over all the ions that a collision gives, but leaves out excitation followed by autoionisation. Orbitals of like energies are listed together. Atoms beyond Ne have that basis uncontracted, and SBKJC core potentials, after Huo and Kim (Chem. Phys. Lett. 319, 576). Ionisation from those cores is left out.", "on_G₀W₀'s_levels": "The same sum, on ωB97X-D3(BJ)'s orbitals in that basis, with their binding energies from PySCF's G₀W₀ (density-fitted, by analytic continuation), and with no level moved. Each estimates a band of the photoelectron spectrum, without spin–orbit coupling, though beyond about 20 eV a real band often breaks up into satellites. Levels that DFT puts deeper than 40 eV only keep DFT's energies, and are marked so. A level's make-up is Löwdin's, in the free atoms' orbitals.", "dipole_and_polarisability": "ωB97M-V without its VV10 term, in PySCF, with all electrons in x2c-TZVPPall and diffuse functions. The polarisability is the electronic part alone, from the dipole in small static fields."}, "checks_against_measurements": ["On 13 measured peak cross sections of main-group molecules (etchants, CO2 and halides of Si, Ga, Ge and Sn), BEB on Hartree–Fock's levels is off by a mean of 1.54 Å² (20.6%), and it misses the limits that were set beforehand (20% in values, 50% in their differences, and 85% of those with the right sign). Its mean signed error is -9.8%, and its largest is 3.71 Å². Its differences between related molecules are 38% off, and 10 of the 11 that are clearly not zero have the right sign. On those 13, BEB on G₀W₀'s levels is off by 22.7%, and misses the limits too. On 7 more (alcohols, oxides of nitrogen and C2H2), which are too few to judge, the two are off by 12.5% and 20.6%, or 16.1% and 19.5% with a rough value for SiMe4.", "The rates, and the cross sections away from the peak, aren't checked.", "On 240 measured photoelectron bands up to 20 eV, of 50 small closed-shell molecules with no metal (matched in order), G₀W₀ is off by a mean of 0.24 eV (1.6%) and at most 1.0 eV, which passes the limit of 3% that was set beforehand. On 58 measured first bands of closed shells, many with heavy atoms, G₀W₀ is off by a mean of 0.15 eV (1.3%) and at most 0.5 eV, which passes the limit of 3% that was set beforehand. Radicals' aren't checked.", "On 16 measured polarisabilities (of hydrides, halides, three metallocenes and OsO4), ωB97M-V is off by a mean of 0.31 Å³ (3.6%), which passes the limit of 6% that was set beforehand, as do its trends. It had no case like this one, so this counts as unchecked."], "vertical_ionisation_energy_eV": {"ωB97M-V": 8.78, "PBE0-D3(BJ)": 8.32, "r²SCAN-D4": 8.08, "B2GP-PLYP-D3(BJ)": 8.72, "CCSD(T)": 8.83}, "Hartree–Fock_orbitals_[binding_eV,kinetic_eV,electrons]": [[9.2, 18.4, 4, "moved to the ionisation energy"], [9.8, 19.6, 2], [10.6, 18.0, 2], [13.0, 23.9, 4], [15.9, 25.0, 8], [22.5, 20.8, 4], [27.5, 25.2, 4], [306.2, 436.0, 4]], "BEB_cross_section_Å²": {"10 eV": 0.641, "12 eV": 2.19, "15 eV": 4.64, "20 eV": 8.55, "30 eV": 13.4, "50 eV": 16.6, "70 eV": 16.7, "100 eV": 15.5, "200 eV": 11.6, "500 eV": 6.49, "1000 eV": 3.85}, "its_peak": {"eV": 60, "Å²": 16.8}, "BEB_rate_coefficient_for_Maxwellian_electrons_m³_per_s": {"kT = 2 eV": {"value": 1e-15, "with_the_methods'_highest_and_lowest_ionisation_energies": [9.9e-16, 1.5e-15]}, "kT = 3 eV": {"value": 6.5e-15, "with_the_methods'_highest_and_lowest_ionisation_energies": [6.4e-15, 8.2e-15]}, "kT = 5 eV": {"value": 3.4e-14, "with_the_methods'_highest_and_lowest_ionisation_energies": [3.3e-14, 3.9e-14]}, "kT = 10 eV": {"value": 1.4e-13, "with_the_methods'_highest_and_lowest_ionisation_energies": [1.4e-13, 1.6e-13]}}, "on_G₀W₀'s_levels": {"G₀W₀_levels_[binding_eV,kinetic_eV,electrons,make-up]": [[8.9, 18.7, 4, "92% S 3p"], [9.5, 20.0, 2, "90% S 3p"], [10.3, 18.4, 2, "74% S 3p"], [12.5, 24.3, 4, "49% S 3p, 33% C 2p"], [15.0, 25.1, 8, "57% C 2p, 32% H 1s"], [19.7, 22.1, 4, "48% S 3s"], [23.8, 25.1, 4, "38% C 2s, 30% S 3s"], [280.2, 435.6, 4, "99% C 1s", "DFT's"]], "BEB_cross_section_Å²": {"10 eV": 0.594, "12 eV": 2.21, "15 eV": 4.81, "20 eV": 9.11, "30 eV": 14.5, "50 eV": 17.8, "70 eV": 17.8, "100 eV": 16.6, "200 eV": 12.3, "500 eV": 6.86, "1000 eV": 4.07}, "its_peak": {"eV": 60, "Å²": 18.0}, "BEB_rate_coefficient_for_Maxwellian_electrons_m³_per_s": {"kT = 2 eV": 1e-15, "kT = 3 eV": 6.7e-15, "kT = 5 eV": 3.6e-14, "kT = 10 eV": 1.5e-13}, "agreement": "Its first level, at 8.94 eV, is 2% above ωB97M-V's vertical ionisation energy. Its peak is 7% above that on Hartree–Fock's levels, and its rate at kT = 3 eV is 4% above theirs."}, "in_ωB97M-V": {"dipole_moment_D": 1.48, "mean_polarisability_Å³": 14.5}, "atoms_in_ωB97X-D3(BJ)_Å": "Mg 0.000 0.000 0.000; C 3.156 -0.469 0.230; S 1.655 -1.249 0.928; H 3.184 -0.545 -0.857; H 3.244 0.578 0.524; H 4.016 -1.006 0.630; C -1.886 2.558 0.378; S -1.629 1.291 -0.917; H -2.228 2.117 1.314; H -0.983 3.142 0.559; H -2.661 3.234 0.019", "run_times": ["ωB97X-D3(BJ) relaxations of a neutral species, with its vibrations, and its single points in four functionals and with spin–orbit coupling, and its ions at that structure, its Hartree–Fock orbitals and its dipole in small fields, in PySCF (11 atoms): 797 s on 4 vCPUs (AMD EPYC).", "ωB97X-D3(BJ) single points of a neutral and its cation, with the neutral's Hartree–Fock orbitals and G0W0 levels, in PySCF (11 atoms): 59 s on 4 vCPUs (Intel Xeon)."]}